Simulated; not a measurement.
{"formula": "Ba2Ag3ZnSn4", "space_group": "P-4m2", "property": "electric field gradients and quadrupole couplings", "method": {"name": "r²SCAN", "program": "dft", "known_error": "In our tests on 74 crystals, 83 quadrupole couplings of various elements lay typically 10% from the measured ones, and within 25% four times in five, though small ones can be far off."}, "notes": ["The gradients are for atoms at rest. Vzz is the tensor's principal value of largest size. A coupling is the size of eQVzz/h, for the isotope's tabulated quadrupole moment Q (Stone, IAEA, INDC(NDS)-0833, 2021). A site's number counts its element's sites in the structure's order.", "Spin–orbit coupling is left out, which can move the gradients at and beside Sn. In our tests it moved some heavy elements' by next to nothing, and Bi's in Bi₂Se₃ by over half."], "caution": "Some of these results are doubtful; see the notes after them.", "values": {"sites": {"Ba": {"Vzz_1e21_V_per_m2": 3.83, "asymmetry": 0.52, "isotope": "137Ba", "quadrupole_coupling_size_MHz": 21.9, "highest_NQR_line_MHz": 11.4}, "Ag1": {"Vzz_1e21_V_per_m2": -2.43, "asymmetry": 0.0}, "Ag2": {"Vzz_1e21_V_per_m2": -2.83, "asymmetry": 0.0}, "Zn": {"Vzz_1e21_V_per_m2": -1.75, "asymmetry": 0.0, "Vzz_axis": "along c", "isotope": "67Zn", "quadrupole_coupling_size_MHz": 5.15, "highest_NQR_line_MHz": 1.55}, "Sn1": {"Vzz_1e21_V_per_m2": -18.2, "asymmetry": 0.0}, "Sn2": {"Vzz_1e21_V_per_m2": -16.4, "asymmetry": 0.0}, "Sn3": {"Vzz_1e21_V_per_m2": 1.34, "asymmetry": 0.54}}}, "structure": {"cell": {"a": 4.758, "c": 11.708}, "sites": [["Ba", "2g", 0, 0.5, 0.2429], ["Ag", "1a", 0, 0, 0], ["Ag", "2g", 0, 0.5, 0.6363], ["Zn", "1b", 0.5, 0.5, 0], ["Sn", "1c", 0.5, 0.5, 0.5], ["Sn", "1d", 0, 0, 0.5], ["Sn", "2g", 0, 0.5, 0.8739]], "relaxed_in": "r²SCAN", "starting_structure": "a calculated one from the Alexandria database"}, "ground_state": {"method": "r²SCAN", "program": "dft", "energy_above_hull_meV_per_atom": 16, "magnetic_order": "none"}, "notes_on_the_results": {"notes": ["At Ba, Ag1, Ag2, Sn1, Sn2 and Sn3, a coarser mesh of k-points may change the gradient by up to a quarter, or by 0.04 × 10²¹ V/m² where it is small."]}, "run_times": {"this_property": ["r²SCAN single point with electric field gradients, 2 runs (10 atoms): 16 s (726 k-points) and 28 s (1,440 k-points) on 16 vCPUs (AMD EPYC)."]}}